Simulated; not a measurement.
{"formula": "TlCaMnBr6", "space_group": "P-3", "property": "Bader charges", "method": {"name": "r²SCAN+U+rVV10 (U = 1.7 eV on Mn), with Bader's analysis of the density", "program": "our DFT code", "known_error": "In our tests on over 100 crystals, our DFT code's and VASP's mean charges of an element differed by 0.01 e in the median, and by about 0.3 e at most, in perchlorates, where our DFT code's match a calculation with all the electrons."}, "notes": ["Sites are numbered by element in the order of the structure's list, and are given only where an element's atoms differ by 0.05 e or more.", "A Bader charge is not an oxidation state: in a salt it's usually smaller, and in an alloy it also counts how the atoms share the space.", "Our own script averages the atoms' charges, and gives any maximum of the density on a bond between two like atoms of a non-metal or metalloid to those atoms.", "The values leave out spin–orbit coupling.", "The remaining notes are on the crystal's structure and ground state.", "In our tests on five chlorides and bromides, the gap in r²SCAN with a U was up to 1.5 eV too narrow.", "r²SCAN+U+rVV10 can choose the wrong magnetic order, or give one to a crystal that really has none."], "structure": {"cell": {"a": 7.121, "c": 12.936}, "sites": [["Tl", "1a", 0, 0, 0], ["Tl", "1b", 0, 0, 0.5], ["Ca", "2d", "1/3", "2/3", 0.2311], ["Mn", "2d", "1/3", "2/3", 0.7461], ["Br", "6g", 0.009, 0.3777, 0.6432], ["Br", "6g", 0.0327, 0.6844, 0.8823]], "relaxed_in": "r²SCAN+U+rVV10 (U = 1.7 eV on Mn)", "starting_structure": "a calculated one from the Alexandria database"}, "values": {"mean_charges_e": {"Tl": 0.93, "Ca": 1.56, "Mn": 1.36, "Br": -0.64}, "charges_of_unlike_sites_e": {"Tl1": 1.12, "Tl2": 0.74, "Br1": -0.69, "Br2": -0.6}, "mean_basin_volumes_Å3": {"Tl": 26.6, "Ca": 13.8, "Mn": 12.3, "Br": 38.1}}, "ground_state": {"method": "r²SCAN+U+rVV10", "program": "our DFT code", "energy_above_hull_meV_per_atom": 63, "magnetic_order": "antiferromagnetic"}, "notes_on_the_results": {"notes": ["The remaining notes are on the crystal's structure and ground state.", "The crystal's relaxation began in space group P-31c with 18 atoms in the primitive cell, and didn't keep that symmetry.", "Against the structure on which the magnetic orders were first compared, the lowest one's relaxation shifts atoms by up to 0.24 Å."]}, "run_times": {"this_property": ["Our DFT code, r²SCAN+U+rVV10 single point with Bader charges (36 atoms, 48 k-points, spin-polarised): 1.8 min on 16 vCPUs (AMD EPYC)."]}}